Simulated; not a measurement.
{"formula": "K2Cu3(SeO3)4", "space_group": "P-1", "property": "electric field gradients and quadrupole couplings", "method": {"name": "r²SCAN+U (U = 3 eV on Cu)", "program": "dft", "known_error": "In our tests on 74 crystals, none a known magnet or with a U, 83 quadrupole couplings lay typically 10% from the measured ones, but small ones can be far off, and in four salts with nearly degenerate d orbitals Fe's Mössbauer splittings were mostly 1.6 to 3 times too large."}, "notes": ["The gradients are for atoms at rest. Vzz is the tensor's principal value of largest size. A coupling is the size of eQVzz/h, for the isotope's tabulated quadrupole moment Q (Stone, IAEA, INDC(NDS)-0833, 2021). A site's number counts its element's sites in the structure's order.", "The gradients are those of the magnetic state, whose order, uneven filling of the orbitals or slight distortion can give a site a gradient or an asymmetry that the structure's symmetry forbids. Where it makes a site's atoms differ, the largest is given. An NQR line leaves out the hyperfine field of that order, which would split it.", "The remaining notes are on the crystal's structure and ground state.", "In our tests on ten oxides and oxychlorides of divalent Cu, the gap in r²SCAN with a U missed measured ones by 0.4 eV on average, and was from 1.0 too narrow to 0.4 too wide.", "r²SCAN+U can choose the wrong magnetic order, or give one to a crystal that really has none."], "caution": "The crystal's structure or ground state is in some doubt; see the notes after the results.", "values": {"sites": {"K": {"Vzz_1e21_V_per_m2": 1.72, "asymmetry": 0.54, "isotope": "39K", "quadrupole_coupling_size_MHz": 2.51, "highest_NQR_line_MHz": 1.32}, "Cu1": {"Vzz_1e21_V_per_m2": -21.0, "asymmetry": 0.19, "Vzz_axis": "at 87° to its shortest bond (to O)", "isotope": "63Cu", "quadrupole_coupling_size_MHz": 112, "highest_NQR_line_MHz": 56.2}, "Cu2": {"Vzz_1e21_V_per_m2": -12.7, "asymmetry": 0.08, "Vzz_axis": "along b", "isotope": "63Cu", "quadrupole_coupling_size_MHz": 67.6, "highest_NQR_line_MHz": 33.8}, "Se1": {"Vzz_1e21_V_per_m2": -35.5, "asymmetry": 0.13}, "Se2": {"Vzz_1e21_V_per_m2": -35.3, "asymmetry": 0.3}, "O1": {"Vzz_1e21_V_per_m2": 14.7, "asymmetry": 0.33, "isotope": "17O", "quadrupole_coupling_size_MHz": 9.11, "highest_NQR_line_MHz": 2.68}, "O2": {"Vzz_1e21_V_per_m2": 13.6, "asymmetry": 0.21, "isotope": "17O", "quadrupole_coupling_size_MHz": 8.4, "highest_NQR_line_MHz": 2.5}, "O3": {"Vzz_1e21_V_per_m2": 11.3, "asymmetry": 0.63, "isotope": "17O", "quadrupole_coupling_size_MHz": 7.02, "highest_NQR_line_MHz": 1.97}, "O4": {"Vzz_1e21_V_per_m2": 12.4, "asymmetry": 0.57, "isotope": "17O", "quadrupole_coupling_size_MHz": 7.65, "highest_NQR_line_MHz": 2.17}, "O5": {"Vzz_1e21_V_per_m2": 13.9, "asymmetry": 0.32, "isotope": "17O", "quadrupole_coupling_size_MHz": 8.6, "highest_NQR_line_MHz": 2.53}, "O6": {"Vzz_1e21_V_per_m2": 14.4, "asymmetry": 0.33, "isotope": "17O", "quadrupole_coupling_size_MHz": 8.9, "highest_NQR_line_MHz": 2.62}}}, "structure": {"cell": {"a": 5.447, "b": 7.186, "c": 8.389, "alpha": 96.01, "beta": 108.47, "gamma": 92.64}, "sites": [["K", "2i", 0.1504, 0.5845, 0.2932], ["Cu", "1a", 0, 0, 0], ["Cu", "2i", 0.3969, 0.7373, 0.7781], ["Se", "2i", 0.199, 0.1352, 0.4175], ["Se", "2i", 0.4272, 0.1901, 0.8722], ["O", "2i", 0.0508, 0.7243, 0.6115], ["O", "2i", 0.116, 0.9709, 0.2428], ["O", "2i", 0.2715, 0.2143, 0.0284], ["O", "2i", 0.272, 0.76, 0.9732], ["O", "2i", 0.3745, 0.38, 0.7748], ["O", "2i", 0.4407, 0.2797, 0.3961]], "relaxed_in": "r²SCAN+U (U = 3 eV on Cu)", "starting_structure": "a calculated one from the Materials Project"}, "ground_state": {"method": "r²SCAN+U", "program": "dft", "energy_above_hull_meV_per_atom": 0, "magnetic_order": "antiferromagnetic"}, "notes_on_the_results": {"notes": ["By Löwdin's projections, Cu1's d orbitals hold 9.25 electrons, and dxy + dx²−y² − (dxz + dyz)/2 − dz² is −0.68, with z along the axis of Vzz; Cu2's d orbitals hold 9.27 electrons, and dxy + dx²−y² − (dxz + dyz)/2 − dz² is −0.64, with z along the axis of Vzz. These counts move charge from anions to cations, so they compare only between sites with like neighbours, and to about 0.03 electron. A positive imbalance makes Vzz more positive, but uneven p orbitals, which aren't counted, often outweigh it.", "The remaining notes are on the crystal's structure and ground state.", "The electrons with a U may settle in several states, and this is the lowest that a search found in this cell."]}, "run_times": {"this_property": ["r²SCAN+U single point with electric field gradients (42 atoms, 80 k-points, spin-polarised): 95 s on 16 vCPUs (AMD EPYC).", "r²SCAN+U single point (42 atoms, 80 k-points, spin-polarised): 2.6 min on 16 vCPUs (AMD EPYC).", "Together these used 68 vCPU-minutes."]}}